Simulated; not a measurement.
{"series": "Guests put into the same voids of amorphous TiB₂, in which only the guest changes", "guest": "K", "host": "amorphous TiB₂", "what": "One extra K atom, put in turn into each cell's roomiest void and the roomiest that lies 4.5 Å or more from that, and the lowest way that was found out of the place in which it comes to rest. That can be the site of a host atom, which it has pushed away. These are single hops, often uphill or with neighbours moving too, and not a path across the film.", "method": "Plane-wave PAW DFT in our DFT code, in neutral cells at the host's own lattice, with a Gaussian smearing of 0.1 eV and no vibrational terms. r²SCAN relaxed the atoms to about 0.025 eV/Å, and ran climbing-image elastic bands to 0.06, at the one k-point (¼, ¼, ¼) and without the program's default test that a top has only one unstable direction. Its energies are single points with a search for lower electronic states, on a shifted 2×2×2 mesh, with a smooth cutoff centred on 510 eV, and are extrapolated to no smearing. PBEsol and RPBE have the same structures, scaled to the host's volume in that functional, with no relaxation or search of their own, so a very low barrier can come out negative. They start from r²SCAN's state, or for a foreign guest from V to Ni afresh, with a moment on it.", "search": "The learned potential PET-MAD-S 1.6 let the guest fall, up to six times, to any lower state that it found within 2 Å or behind a barrier under 0.3 eV. It then pulled it in up to 16 directions until it rested in a well 2 Å or more away, and relaxed up to six of those paths. r²SCAN ran up to four of the lowest. From r²SCAN's start, another learned potential then made bands to up to 32 points around the guest, and r²SCAN ran up to three of the lowest. Where r²SCAN met a lower start, both searches proposed again from there, for up to six rounds in all. r²SCAN's lowest band from the last start that moves the guest 1.8 Å or more is given, with any that ends in a well preferred.", "definitions": "The solution energy is the cell's with the guest, less the host's and that of an atom of the guest's element. Where the host relaxed to a lower state once the guest was taken out, that state is the reference (host_settled_by_eV). The barrier is the path's top over its start, and the top over the element is the sum of those two. Any settling of the glass along the path counts in its top and end. Where the guest's resting place includes the chief moves of a still lower state, which the same cell reached once a guest was taken out in another run, that one is the reference (host_settled_in_another_run_by_eV). An element's reference is its crystal, relaxed in each functional: body-centred cubic K. A rate is (kT/h) exp(−barrier/kT), with that prefactor assumed, for a guest that is already at the start. It ignores the hop back, and so is no rate of diffusion. Neighbours lie within 0.45 Å of the sum of the two covalent radii. Charges and volumes are Bader's, and are null where the program warned of unstable basins at or beside the guest, and for Be, whose charges proved erratic. Moments are Hirshfeld's, and in a host that is otherwise no magnet a small one on the cell alone may be an artefact. atoms_near lists those within 3.6 Å of the guest, by their x, y and z from it in Å. band is at the one k-point, and gives each image's distance of the guest from its start in Å, and its energy in eV. Of the other bands, an unfinished one was usually stopped as too high, so its top is no saddle, and one to no well ends under 0.05 eV below its top. band's_warnings are the program's own codes. estimated_change_at_a_relaxed_volume_eV comes from the pressures and the bulk modulus, and isn't included in any value.", "lab_check": "This missed its check. It rests on three loose measurements of Cu's activation energy, with a mark of 25% on average. The last probably includes the energy of solution, and our mean top over the element is 58% under it. We found no value that we could use for amorphous Ta–N, Ta–Si–N, Ti–Si–N, W–N or a carbide. In 32 scored cases in metallic glasses the same barrier was on average 53% off, and too low in all. So these single hops' barriers and rates shouldn't be taken for those of long-range diffusion. No solution energy was checked.", "known_errors": "Sites differ, so in nitrides and carbides a case's mean solution energy has a standard error of about 0.24 eV (34% of its typical size), and its mean barrier one of 0.23 eV (18%). In other hosts those are 0.16 eV (26%) and 0.18 eV (16%). A missed path leaves a barrier too high, and a missed site leaves a solution energy too high and usually its barrier too low. A settling of the glass that no run exposed counts as binding, and leaves a solution energy too low. The later rounds of the search lowered the first round's top by over 0.1 eV in 161 of 791 voids. In 5% of hops the motion across the top is chiefly the host's, so the barrier of the guest's own step may differ. In 15 cases, a search twice as hard from another seed moved 90 solution energies by a mean of 0.24 eV (31% of their mean size): 22 down and 14 up by over 0.1 eV, and at worst by 2.0. It moved 88 barriers by a mean of 0.29 eV (22% of their mean size): 22 down and 24 up by over 0.1 eV, and at worst by 2.5. It moved those 15 cases' mean barriers by a mean of 0.16 eV (12% of their mean size). Going from the one k-point to the mesh moved 1309 barriers of voids and vacancies by a mean of 0.05 eV (5% of their mean size), and a 3×3×3 mesh then moved 16 voids' barriers by a mean of 0.02 eV (1% of their mean size). VASP's r²SCAN, on the same structures, differed from 23 barriers by a mean of 0.005 eV (0.5% of their mean size). The test of a top's order left 13 voids' barriers unchanged, 12 of them in metallic glasses. Three more, in trial cells of nitrides, gave no comparison, as the repeat found a lower start. No larger cell was tried.", "the_host": {"cells": "3 periodic cells with no surface, chosen from four or five for a low energy and no strong Bragg peak, though so small a cell can be partly ordered or demixed. Learned potentials quenched them from the melt (NEP89, under 1 GPa, at about 100 and 500 K/ps). The learned PET-MAD-S 1.6 annealed each briefly and kept whichever of 450 or more local disturbances, swaps of unlike atoms among them, lowered it, and r²SCAN relaxed it to about zero stress. Such a glass can still settle further, and a deposited film can be more porous, less pure or crystalline.", "atoms_in_a_cell": {"B": 80, "Ti": 40}, "in_r²SCAN_without_spin": {"density_g_cm3": 4.17, "one_cell's_rough_bulk_modulus_GPa": 210, "states_at_the_Fermi_level_per_eV_and_atom": 0.28, "mean_Bader_charges_e": {"B": -0.72, "Ti": 1.43}}}, "over_the_voids": {"solution_energy_eV": {"count": 6, "mean": {"r²SCAN": 3.14, "PBEsol": 2.97, "RPBE": 3.5}, "r²SCAN's_range": [5.48], "r²SCAN's_standard_error": 0.55, "methods'_agreement_beyond_0.05_eV": {"on_each_member's_sign": {"agree": 6, "disagree": 0}, "on_each_pair's_order": {"agree": 14, "disagree": 0, "too_close_to_tell": 1}}}, "barrier_eV": {"count": 3, "mean": {"r²SCAN": 3.78, "PBEsol": 3.79, "RPBE": 3.6}, "r²SCAN's_range": [1.95, 4.78], "r²SCAN's_standard_error": 0.92, "methods'_agreement_beyond_0.05_eV": {"on_each_member's_sign": {"agree": 3, "disagree": 0}, "on_each_pair's_order": {"agree": 3, "disagree": 0}}}, "top_over_the_element_eV": {"count": 3, "mean": {"r²SCAN": 7.78, "PBEsol": 7.76, "RPBE": 7.96}, "r²SCAN's_range": [7.28, 8.64], "r²SCAN's_standard_error": 0.43, "methods'_agreement_beyond_0.05_eV": {"on_each_member's_sign": {"agree": 3, "disagree": 0}, "on_each_pair's_order": {"agree": 2, "disagree": 0, "too_close_to_tell": 1}}}}, "voids": [{"cell": 1, "no_barrier": "The search confirmed no path to another well. That sets no bound on its barrier.", "doubts": ["Some of these results are doubtful; see the notes after them."], "solution_energy_eV": {"r²SCAN": 3.01, "PBEsol": 2.56, "RPBE": 3.25}, "host_settled_by_eV": {"r²SCAN": 1.4}, "in_r²SCAN": {"start's_distance_from_the_void_Å": 1.0, "at_the_start": {"neighbours": {"B": {"count": 11, "shortest_Å": 2.41, "mean_Å": 2.57}, "Ti": {"count": 9, "shortest_Å": 2.94, "mean_Å": 3.17}}, "charge_e": 0.51, "volume_Å³": 12.0, "moment_μB": 0.0, "cell's_moment_μB": 0.6, "atoms_near": "B 2.41 -0.09 0.06; B -1.58 1.12 1.56; B -1.89 -0.67 1.48; B -0.67 -2.22 -1.09; B -2.05 -1.54 -0.14; B 0.28 -1.23 -2.28; B -1.48 2.16 0.04; B -1.57 1.21 -1.71; B -0.16 0.46 -2.57; B 2.00 0.69 1.55; B 2.02 1.71 0.13; Ti 0.14 -0.17 2.93; Ti 1.63 -2.38 -0.78; Ti 0.39 2.57 -1.50; Ti 2.22 0.23 -2.17; Ti 0.34 2.58 1.74; Ti -3.23 0.48 -0.12; Ti -0.60 -2.94 1.49; Ti 2.52 -1.46 1.66; Ti -2.08 -1.00 -2.47"}, "host_atoms_displaced_over_1_Å_at_the_start": {"B": 8}, "rise_in_the_cell's_pressure_on_insertion_GPa": 2.58, "estimated_change_at_a_relaxed_volume_eV": {"solution_energy": -0.11}}, "notes_on_the_results": {"doubts": ["The host settled by 1.4 eV around this guest, so its cell is no longer quite the one that other guests met."]}}, {"cell": 1, "took_the_site_of_a_host_atom": "B", "no_barrier": "The search confirmed no path to another well. That sets no bound on its barrier.", "doubts": ["Some of these results are doubtful; see the notes after them."], "solution_energy_eV": {"PBEsol": 1.63, "RPBE": 2.22}, "host_settled_by_eV": {"r²SCAN": 1.5}, "in_r²SCAN": {"start's_distance_from_the_void_Å": 1.3, "at_the_start": {"neighbours": {"B": {"count": 12, "shortest_Å": 2.55, "mean_Å": 2.85}, "Ti": {"count": 8, "shortest_Å": 2.63, "mean_Å": 3.2}}, "charge_e": 0.57, "volume_Å³": 13.5, "moment_μB": 0.0, "atoms_near": "B -2.48 0.24 0.53; B -1.95 -1.59 0.41; B 2.13 0.32 -1.40; Ti 0.69 2.20 -1.27; B -1.57 1.67 1.30; B -0.56 -2.68 0.22; B 2.10 -1.32 -1.27; B 1.07 0.12 2.62; Ti -0.79 -1.38 2.45; Ti 0.41 -0.24 -2.92; Ti 2.55 0.97 1.20; B -0.58 2.93 0.46; B -2.07 0.43 2.19; B 1.05 2.78 0.96; B -1.63 -2.51 -1.12; B -0.92 1.50 -2.67; Ti 1.95 -2.20 1.49; Ti -2.49 2.13 -0.86; B 1.01 2.03 2.52; Ti -3.10 -0.77 -1.31; B 2.92 1.74 -0.93"}, "host_atoms_displaced_over_1_Å_at_the_start": {"B": 10, "Ti": 2}, "rise_in_the_cell's_pressure_on_insertion_GPa": 2.6, "estimated_change_at_a_relaxed_volume_eV": {"solution_energy": -0.28}}, "notes_on_the_results": {"doubts": ["The host settled by 1.5 eV around this guest, so its cell is no longer quite the one that other guests met."]}}, {"cell": 2, "solution_energy_eV": {"r²SCAN": 2.68, "PBEsol": 2.53, "RPBE": 3.1}, "barrier_eV": {"r²SCAN": 4.61, "PBEsol": 4.49, "RPBE": 4.46}, "top_over_the_element_eV": {"r²SCAN": 7.28, "PBEsol": 7.02, "RPBE": 7.56}, "end_over_start_eV": {"r²SCAN": 2.1, "PBEsol": 1.95, "RPBE": 1.94}, "log10_of_the_hop's_rate_per_s": {"100 °C": {"r²SCAN": -49.3, "PBEsol": -47.7, "RPBE": -47.3, "spread": 2.0}, "400 °C": {"r²SCAN": -21.3, "PBEsol": -20.4, "RPBE": -20.2, "spread": 1.1}}, "in_r²SCAN": {"start's_distance_from_the_void_Å": 0.5, "at_the_start": {"neighbours": {"B": {"count": 11, "shortest_Å": 2.59, "mean_Å": 2.76}, "Ti": {"count": 8, "shortest_Å": 2.36, "mean_Å": 3.26}}, "charge_e": 0.55, "volume_Å³": 13.2, "moment_μB": 0.0, "cell's_moment_μB": 0.4}, "host_atoms_displaced_over_1_Å_at_the_start": {}, "rise_in_the_cell's_pressure_on_insertion_GPa": 2.9, "estimated_change_at_a_relaxed_volume_eV": {"solution_energy": -0.13, "barrier": -0.12}, "at_the_top": {"neighbours": {"B": {"count": 8, "shortest_Å": 2.45, "mean_Å": 2.77}, "Ti": {"count": 9, "shortest_Å": 2.22, "mean_Å": 3.21}}, "charge_e": 0.43, "volume_Å³": 13.5, "moment_μB": 0.0, "atoms_near": "Ti 2.16 -0.22 0.46; Ti -1.93 -1.07 -0.51; B 0.87 1.16 1.98; B -0.69 1.69 1.83; Ti -0.50 0.14 -2.62; B -0.11 -2.02 -1.76; B 1.44 -1.50 -1.80; B -2.33 0.98 -1.18; B 2.07 0.17 -1.98; B 1.31 -0.33 2.68; Ti -1.08 2.78 -0.66; B -0.73 -2.96 -0.38; Ti -1.15 -0.36 2.98; Ti -2.90 1.37 1.18; B 0.03 -3.37 1.23"}, "moving_most_across_the_top": "the guest", "at_the_end": {"neighbours": {"B": {"count": 11, "shortest_Å": 2.52, "mean_Å": 2.75}, "Ti": {"count": 9, "shortest_Å": 2.62, "mean_Å": 3.26}}, "charge_e": 0.55, "volume_Å³": 13.3, "moment_μB": 0.0, "cell's_moment_μB": 0.5}, "jump_Å": 3.14, "neighbours_left_behind": 12, "other_atoms_that_moved_over_1_Å": ["Ti 2.1", "B 1.6", "B 1.1"], "band": [[0.0, 0.0], [0.1, 0.49], [0.3, 0.76], [0.1, 1.09], [0.6, 2.33], [1.4, 3.88], [2.2, 4.66], [3.2, 3.62], [3.3, 3.65], [3.2, 2.91], [3.1, 2.17]], "other_bands'_tops_eV": ["4.72 (to no well)", "5.34 (unfinished)"], "moved_with_spin": false, "rise_in_the_cell's_pressure_from_start_to_top_GPa": 1.1}}, {"cell": 2, "no_barrier": "The search confirmed no path to another well. That sets no bound on its barrier.", "solution_energy_eV": {"r²SCAN": 1.99, "PBEsol": 1.75, "RPBE": 2.44}, "host_settled_in_another_run_by_eV": {"r²SCAN": 0.52}, "in_r²SCAN": {"start's_distance_from_the_void_Å": 1.4, "at_the_start": {"neighbours": {"B": {"count": 12, "shortest_Å": 2.61, "mean_Å": 2.88}, "Ti": {"count": 8, "shortest_Å": 2.42, "mean_Å": 3.4}}, "charge_e": 0.61, "volume_Å³": 14.1, "moment_μB": 0.0, "atoms_near": "Ti -2.37 -0.01 0.53; B 2.06 -0.45 1.53; B -1.60 1.99 -0.89; B 2.66 -0.44 -0.32; B 0.58 0.71 -2.57; B 2.14 0.65 -1.61; B -0.77 -2.72 0.07; Ti 1.56 -2.40 -0.08; B 1.22 0.98 2.44; B -1.66 2.27 0.71; B -0.99 1.40 -2.37; B 1.43 -0.67 -2.58; Ti 2.42 1.81 0.50; B -1.98 -2.20 -1.16; B -0.30 -2.87 -1.63; B 1.40 -2.14 2.13; B -1.81 -2.49 1.33; B -2.99 -0.87 -1.36; B -2.89 0.86 -1.59; B 0.89 2.62 2.01; Ti -1.30 -0.84 -3.14"}, "host_atoms_displaced_over_1_Å_at_the_start": {"B": 4, "Ti": 1}, "rise_in_the_cell's_pressure_on_insertion_GPa": 2.69, "estimated_change_at_a_relaxed_volume_eV": {"solution_energy": -0.03}}}, {"cell": 3, "took_the_site_of_a_host_atom": "Ti", "solution_energy_eV": {"r²SCAN": 5.48, "PBEsol": 5.74, "RPBE": 5.79}, "barrier_eV": {"r²SCAN": 1.95, "PBEsol": 1.69, "RPBE": 1.74}, "top_over_the_element_eV": {"r²SCAN": 7.43, "PBEsol": 7.42, "RPBE": 7.54}, "end_over_start_eV": {"r²SCAN": 0.77, "PBEsol": 0.37, "RPBE": 0.65}, "log10_of_the_hop's_rate_per_s": {"100 °C": {"r²SCAN": -13.4, "PBEsol": -9.9, "RPBE": -10.6, "spread": 3.5}, "400 °C": {"r²SCAN": -1.4, "PBEsol": 0.5, "RPBE": 0.1, "spread": 1.9}}, "in_r²SCAN": {"start's_distance_from_the_void_Å": 2.8, "at_the_start": {"neighbours": {"B": {"count": 13, "shortest_Å": 2.46, "mean_Å": 2.85}, "Ti": {"count": 10, "shortest_Å": 2.8, "mean_Å": 3.37}}, "charge_e": 0.6, "volume_Å³": 13.7, "moment_μB": 0.0, "atoms_near": "B -0.21 2.21 1.07; B 0.64 -2.51 -0.21; B 2.43 0.95 -0.56; B 0.48 -1.95 -1.79; Ti -1.76 -1.44 -1.63; B -1.52 1.58 1.74; B -0.45 -2.59 1.06; B -0.10 1.30 2.54; B -1.19 0.83 -2.52; B 2.87 -0.48 0.42; Ti -1.19 -0.97 2.54; B 1.02 0.08 2.79; B -2.06 -2.08 0.65; B -2.57 0.55 -1.57; Ti 1.01 1.69 -2.34; Ti -2.09 2.38 -0.28; B 2.61 -0.01 2.02; Ti 1.89 2.08 1.75; Ti 1.54 -2.02 2.20; Ti 2.80 -0.68 -1.88"}, "host_atoms_displaced_over_1_Å_at_the_start": {"Ti": 1}, "rise_in_the_cell's_pressure_on_insertion_GPa": 5.77, "estimated_change_at_a_relaxed_volume_eV": {"solution_energy": -0.55, "barrier": 0.02}, "at_the_top": {"neighbours": {"B": {"count": 13, "shortest_Å": 2.43, "mean_Å": 2.79}, "Ti": {"count": 8, "shortest_Å": 2.41, "mean_Å": 3.23}}, "charge_e": 0.52, "volume_Å³": 12.9, "moment_μB": 0.0}, "moving_most_across_the_top": "B, 2.5 Å from the guest", "at_the_end": {"neighbours": {"B": {"count": 14, "shortest_Å": 2.45, "mean_Å": 2.77}, "Ti": {"count": 8, "shortest_Å": 2.56, "mean_Å": 3.11}}, "charge_e": 0.53, "volume_Å³": 12.4, "moment_μB": 0.0}, "jump_Å": 2.65, "neighbours_left_behind": 14, "other_atoms_that_moved_over_1_Å": ["B 2.1", "Ti 2.0", "B 1.4", "B 1.1"], "band": [[0.0, 0.0], [0.2, 0.21], [0.5, 0.53], [0.7, 0.7], [0.9, 0.73], [1.2, 1.07], [1.6, 1.74], [2.1, 2.03], [2.3, 1.54], [2.5, 0.88], [2.6, 0.7]], "other_bands'_tops_eV": ["2.03"], "moved_with_spin": false, "rise_in_the_cell's_pressure_from_start_to_top_GPa": -0.12}}, {"cell": 3, "took_the_site_of_a_host_atom": "B", "solution_energy_eV": {"r²SCAN": 3.86, "PBEsol": 3.64, "RPBE": 4.19}, "barrier_eV": {"r²SCAN": 4.78, "PBEsol": 5.19, "RPBE": 4.61}, "top_over_the_element_eV": {"r²SCAN": 8.64, "PBEsol": 8.83, "RPBE": 8.8}, "end_over_start_eV": {"r²SCAN": 4.24, "PBEsol": 4.73, "RPBE": 4.08}, "log10_of_the_hop's_rate_per_s": {"100 °C": {"r²SCAN": -51.7, "PBEsol": -57.2, "RPBE": -49.4, "spread": 7.8}, "400 °C": {"r²SCAN": -22.6, "PBEsol": -25.7, "RPBE": -21.4, "spread": 4.3}}, "in_r²SCAN": {"start's_distance_from_the_void_Å": 1.0, "at_the_start": {"neighbours": {"B": {"count": 14, "shortest_Å": 2.49, "mean_Å": 2.77}, "Ti": {"count": 9, "shortest_Å": 2.41, "mean_Å": 3.23}}, "charge_e": 0.55, "volume_Å³": 12.3, "moment_μB": 0.0, "atoms_near": "Ti -2.20 -0.89 -0.42; B -0.91 2.29 -0.33; B 2.29 1.03 0.36; B -1.16 -1.68 1.57; B 2.55 -0.64 -0.50; B 0.11 0.77 -2.58; B 1.41 1.31 1.89; B -1.11 -0.39 -2.45; B 0.51 -2.39 1.27; B 0.17 2.24 -1.61; B -2.34 1.49 -0.16; B 1.78 -2.20 0.00; B -0.01 2.32 1.81; Ti 1.00 -1.36 -2.42; Ti -0.41 0.49 2.91; Ti 2.19 -0.85 1.89; B -2.39 -0.43 1.99; B 0.09 -1.64 2.72; Ti 1.13 3.13 0.27; B -1.18 -2.08 -2.36; Ti 2.37 1.33 -2.03; Ti -0.54 -3.33 -0.38; B -3.19 0.90 1.22; Ti -2.04 1.67 -2.39"}, "host_atoms_displaced_over_1_Å_at_the_start": {"B": 2}, "rise_in_the_cell's_pressure_on_insertion_GPa": 3.85, "estimated_change_at_a_relaxed_volume_eV": {"solution_energy": -0.25, "barrier": -0.48}, "at_the_top": {"neighbours": {"B": {"count": 11, "shortest_Å": 2.41, "mean_Å": 2.88}, "Ti": {"count": 8, "shortest_Å": 2.39, "mean_Å": 3.15}}, "charge_e": null, "moment_μB": 0.0, "atoms_near": "Ti -1.07 -1.92 -0.94; B -1.26 0.79 1.90; B 2.28 -0.73 0.47; B 2.37 0.28 -0.76; Ti -2.04 1.49 -0.16; B 0.05 0.32 2.72; B -1.14 -0.02 -2.54; Ti 1.02 0.74 -2.51; B -2.49 -0.37 -1.56; B -1.04 1.66 -2.22; Ti 2.06 1.16 1.80; B 2.51 1.80 -0.57; B 1.17 -0.88 2.79; B 0.82 -3.15 -0.31; B 0.71 -2.64 -1.86; Ti -1.05 -1.86 2.54; B -2.83 0.15 1.75; B -0.28 -3.38 0.95; Ti 2.78 -1.61 -1.54"}, "moving_most_across_the_top": "the guest", "at_the_end": {"neighbours": {"B": {"count": 12, "shortest_Å": 2.5, "mean_Å": 2.82}, "Ti": {"count": 9, "shortest_Å": 2.66, "mean_Å": 3.27}}, "charge_e": null, "moment_μB": 0.0}, "jump_Å": 2.8, "neighbours_left_behind": 15, "other_atoms_that_moved_over_1_Å": ["Ti 2.0", "B 1.9"], "band": [[0.0, 0.0], [0.1, 0.21], [0.0, 0.76], [0.1, 0.66], [0.0, 0.67], [0.4, 1.57], [0.8, 2.88], [1.5, 4.31], [2.0, 4.66], [2.6, 4.47], [2.8, 4.25]], "moved_with_spin": false, "rise_in_the_cell's_pressure_from_start_to_top_GPa": 2.77}}], "run_times": ["a search for paths on the learned potential PET-MAD-S 1.6 (121 atoms): 3,579 s on 16 vCPUs (AMD EPYC).", "r²SCAN relaxations and elastic bands in our DFT code, for a guest in a void, 7 runs (121 atoms): 11 to 58 s each on one H100.", "searches for saddles and their ends with a learned potential, and not DFT, 6 runs (121 atoms): 3 to 54 s each on one shared H100.", "a search for paths on the learned potential PET-MAD-S 1.6, 3 runs (121 atoms): 1,619 to 1,853 s each on 4 vCPUs (AMD EPYC).", "searches for lower electronic states, and single points in r²SCAN, PBEsol and RPBE, in our DFT code, 9 runs (120 to 121 atoms): 22 to 85 s each on one H100.", "r²SCAN relaxation of an element's crystal in our DFT code (1 atoms): 8 s on 8 vCPUs (AMD EPYC).", "PBEsol relaxation of an element's crystal in our DFT code (1 atoms): 7 s on 8 vCPUs (AMD EPYC).", "RPBE relaxation of an element's crystal in our DFT code (1 atoms): 8 s on 8 vCPUs (AMD EPYC).", "searches for lower electronic states, and single points in r²SCAN, PBEsol and RPBE, in our DFT code, 2 runs (120 atoms): 23 to 28 s each on one H200."]}